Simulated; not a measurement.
{"material": "amorphous Zr₂Al₂O₇", "defect": "interstitial Cl", "method": "These results are calculated by density functional theory, in the hybrid HSE06 unless a key names another functional. The film is modelled by 6 periodic cells, with no surface, which were chosen from 8 for a low energy and a wide gap. First the learned potential PET-MAD-S 1.6 quenched them from the melt at about 60 K/ps, with springs to keep hot anions from pairing. r²SCAN then aged each by keeping whichever of over 100 local disturbances lowered it, and r²SCAN+rVV10 relaxed it to zero stress. Plain r²SCAN then relaxed its atoms once more. Each site is a random hollow of a cell. The film only relaxes about the defect, and isn't melted or annealed with it, so an impurity that was there during growth may be bonded otherwise. The search can move the defect by a bond or more, and to another place at each charge. Our plane-wave PAW DFT code relaxed each charge at fixed volume and spin, first in r²SCAN (500 eV) from distorted starts and from the neighbouring charges' structures, and then in HSE06 (450 eV) from the best of those, at Γ. Spin–orbit coupling and zero-point motion are left out. Charged cells have Kumagai and Oba's correction, and vertical levels that of Gake et al., both in our own code, with the film's dielectric constants from perturbation theory in r²SCAN, at Γ in one to three of its cells.", "known_error": "In our tests, mostly on vacancies, H and main-group guests in oxides and nitrides, a site's thermodynamic level in HSE06 moved by 0.05 eV in VASP at the same structures (root mean square), by 0.2 in a cell four times as large, and by 0.2 with 60% more starts, which moved a mean of six sites by 0.1. Most hardly moved, and a few by 1 eV or more. Those starts moved HSE06's vertical levels by 0.4 eV, and formation energies in both HSE06 and r²SCAN by 0.2, apart from two sites in Si₃N₄. Where we compared them, HSE06's gaps of such cells lay from about 1.5 eV under measured ones (SiO₂ and AlN) to about 1 over (Nb₂O₅), so whether a level near an edge is in a real film's gap isn't settled.", "check_against_measurements": "In HSE06, eleven vertical levels in amorphous oxides were 0.9 eV from measured absorption, photoemission and detrapping energies (root mean square), which misses our bar of 0.6, though an absorption also has the attraction that these leave out. The error in a change was 1.2 eV, against 2.1 for predicting none. HSE06's thermodynamic levels in two silicate glasses failed against redox potentials in melts: under 80% of pairs were in order, and changes were worse than predicting none. A melt compensates each charge and these cells don't, and the errors follow the defect's charge, by about 1 eV for each unit.", "definitions": "A level is the Fermi level at which two relaxed charges are equal in energy, whatever barrier lies between them. A vertical level keeps the atoms of its first charge, and has no attraction between electron and hole. Each method's edges are its own highest filled and lowest empty levels of the same cell with nothing added. They can be tail states, and they and the film's own traps can lie on the miscoordinated atoms that a fast quench leaves. U is the level at which a charge gains an electron less that at which it loses one. It is given only at sites where every carrier is on or beside the defect, so its mean needn't be the difference of the mean levels. A carrier counts as spread if under about half of it lies in a sphere of 15 atoms' volume. So small a cell can't hold a shallow, hydrogen-like state. A state with no unpaired electron is spin-restricted. Each method has its own state of each charge, which is the lowest that it found, except that one with a spread carrier has to be 0.7 eV lower to count, and one with a carrier trapped elsewhere 0.5 eV. Charges that weren't tried can be lower, as the film itself can trap further carriers. A bond is any contact within 0.45 Å of the covalent radii's sum that no third atom bridges at over 80°. Formation energies have the Fermi level at the method's own valence edge, and exchange atoms with Cl₂ molecules. They leave out what the glass itself gained, where undoing the defect shows a gain. An atom's spin or share is that in its Voronoi cell.", "charges_tried": ["+1", "0", "−1"], "site": "1 of 6", "place_angstrom": [5.03, 0.91, 0.47], "the_host_cells_atoms_by_number_of_bonds_in_r2scan": {"Al": {"4": 6, "5": 12, "6": 2}, "O": {"3": 49, "4": 20, "5": 1}, "Zr": {"5": 1, "6": 5, "7": 11, "8": 3}}, "structure_before_relaxing_made_from_the_r2scan_host": {"lattice_angstrom": [[10.687, 0.014, -0.02], [0.013, 10.925, -0.003], [-0.019, -0.003, 10.468]], "positions_angstrom": {"Al1": [6.76, 8.61, 7.38], "Al2": [6.93, 5.65, 7.02], "Al3": [1.57, 10.05, 5.78], "Al4": [-0.47, 3.11, 3.59], "Al5": [4.49, 10.68, 9.73], "Al6": [6.2, 10.56, 2.06], "Al7": [4.22, 9.47, 6.69], "Al8": [9.28, 9.75, 7.52], "Al9": [1.66, 5.19, 5.63], "Al10": [7.29, 9.53, 4.71], "Al11": [7.59, 9.87, 10.31], "Al12": [4.49, 6.7, 8.56], "Al13": [7.41, 6.09, 4.16], "Al14": [9.52, 4.32, 1.08], "Al15": [3.92, 2.64, 0.07], "Al16": [1.07, 5.98, 2.55], "Al17": [9.47, 0.79, 5.26], "Al18": [6.32, 3.26, 4.87], "Al19": [4.49, 6.58, 5.16], "Al20": [0.92, 8.93, 2.6], "O21": [3.4, 10.61, 5.44], "O22": [5.0, 8.1, 7.64], "O23": [8.96, 2.8, 2.08], "O24": [4.42, 8.3, 1.84], "O25": [9.03, 2.48, 4.87], "O26": [7.28, 6.44, 2.33], "O27": [1.85, 5.67, 0.85], "O28": [8.64, 0.37, 6.73], "O29": [8.76, 5.89, 5.44], "O30": [1.59, 9.46, 4.12], "O31": [7.3, 7.07, 8.02], "O32": [1.84, 4.18, 7.26], "O33": [-0.1, 4.56, 2.58], "O34": [3.35, 9.39, 9.82], "O35": [4.6, 3.74, 5.22], "O36": [5.9, 10.43, 0.28], "O37": [7.5, 9.87, 8.48], "O38": [0.56, 0.66, 5.73], "O39": [7.86, 1.96, 8.69], "O40": [0.34, 3.85, 5.24], "O41": [8.67, 10.65, 4.12], "O42": [4.57, 6.05, 3.49], "O43": [3.37, 0.95, -0.08], "O44": [6.15, 1.55, 5.48], "O45": [7.76, 4.23, 10.83], "O46": [3.23, 2.04, 6.56], "O47": [9.56, 6.17, 0.76], "O48": [4.72, 6.81, 10.28], "O49": [3.39, 5.73, 6.22], "O50": [5.83, 9.82, 3.61], "O51": [10.38, 10.58, 8.75], "O52": [10.85, 1.46, 3.15], "O53": [6.22, 6.38, 5.51], "O54": [2.86, 2.98, 1.46], "O55": [1.32, 1.43, 8.67], "O56": [3.83, 11.28, 2.9], "O57": [-0.14, 3.57, 10.28], "O58": [8.04, 7.96, 3.96], "O59": [2.02, 7.59, 2.29], "O60": [8.65, 0.41, 0.11], "O61": [5.28, 2.63, 3.27], "O62": [5.44, 5.22, 8.05], "O63": [10.5, 7.3, 3.24], "O64": [6.11, 9.84, 6.15], "O65": [4.06, 8.25, 5.14], "O66": [10.73, 9.19, 6.3], "O67": [0.7, 6.62, 6.08], "O68": [2.1, 5.26, 3.86], "O69": [5.67, 2.58, 10.62], "O70": [5.45, 2.52, 7.94], "O71": [8.13, 8.13, -0.07], "O72": [1.08, 8.46, 9.91], "O73": [8.28, 4.87, 8.16], "O74": [7.13, 3.94, 6.31], "O75": [0.46, 0.96, 0.63], "O76": [10.11, 9.51, 1.95], "O77": [4.85, 10.79, 8.02], "O78": [7.09, 1.13, 2.26], "O79": [2.7, 6.63, 8.82], "O80": [5.02, 4.55, 1.55], "O81": [10.09, 2.78, 7.62], "O82": [0.17, 5.92, 8.7], "O83": [8.25, 8.75, 6.21], "O84": [7.69, 9.65, 1.75], "O85": [3.33, 3.76, 9.31], "O86": [1.99, 10.05, 1.59], "O87": [2.6, 2.41, 3.89], "O88": [2.4, 9.23, 7.21], "O89": [7.17, 4.32, 3.7], "O90": [9.74, 8.08, 8.17], "Zr91": [3.94, 3.85, 7.23], "Zr92": [2.01, 1.23, 2.18], "Zr93": [6.78, 3.53, 9.09], "Zr94": [1.47, 4.69, 9.6], "Zr95": [6.59, 0.8, 7.35], "Zr96": [9.14, 0.49, 2.08], "Zr97": [9.2, 3.98, 6.33], "Zr98": [3.71, 4.08, 3.12], "Zr99": [3.67, 9.29, 3.45], "Zr100": [9.92, 1.6, 9.38], "Zr101": [9.8, 7.68, 5.22], "Zr102": [2.82, 7.72, 0.36], "Zr103": [8.96, 6.59, 9.25], "Zr104": [1.26, 2.2, 6.86], "Zr105": [5.43, 6.49, 1.69], "Zr106": [4.16, 1.43, 4.74], "Zr107": [1.51, 10.52, 9.91], "Zr108": [8.81, 7.86, 1.89], "Zr109": [6.8, 3.1, 1.9], "Zr110": [1.06, 7.73, 7.9], "Cl111": [5.03, 0.91, 0.47]}}, "gap_in_hse06_ev": 5.54, "gap_in_r2scan_ev": 4.32, "levels": [{"charges": "+1/0", "above_valence_edge_in_hse06_ev": 2.34, "below_conduction_edge_in_hse06_ev": 3.2, "above_valence_edge_in_r2scan_ev": 0.76}, {"charges": "0/−1", "above_valence_edge_in_hse06_ev": 0.77, "below_conduction_edge_in_hse06_ev": 4.77, "above_valence_edge_in_r2scan_ev": 0.5}, {"charges": "+1/−1", "above_valence_edge_in_hse06_ev": 1.56, "below_conduction_edge_in_hse06_ev": 3.98, "above_valence_edge_in_r2scan_ev": 0.63}], "vertical_levels": [{"from_charge": "0", "to_charge": "+1", "above_valence_edge_in_hse06_ev": -0.25, "below_conduction_edge_in_hse06_ev": 5.79, "notes_on_hse06": ["Here it lies within the valence band."]}, {"from_charge": "0", "to_charge": "−1", "above_valence_edge_in_hse06_ev": 3.22, "below_conduction_edge_in_hse06_ev": 2.32}], "u_by_charge_in_hse06_ev": {"0": -1.57}, "states_in_hse06": [{"charge": "+1", "unpaired_electrons": 0, "carriers": "on or beside the defect", "lowest_of_the_charges_tried_at_fermi_levels": "below 1.56 eV", "formation_energy_in_hse06_ev": 1.48, "formation_energy_in_r2scan_ev": 2.3, "correction_included_in_hse06_ev": 0.26, "bonds_of_the_added_Cl": "O at 1.61, Al at 2.37 Å", "new_bonds_between_anions": ["O43–Cl111 at 1.61 Å"], "other_minima": [{"uncorrected_energy_over_this_in_hse06_ev": -0.35, "unpaired_electrons": 0, "carriers": "some trapped elsewhere in the film"}, {"uncorrected_energy_over_this_in_hse06_ev": 0.33, "unpaired_electrons": 0}, {"uncorrected_energy_over_this_in_hse06_ev": 0.95, "unpaired_electrons": 2, "carriers": "some trapped elsewhere in the film"}], "unpaired_electrons_tried_in_either_method": [0, 2], "starts": {"HSE06": 4, "r²SCAN": 25}, "largest_force_ev_per_angstrom": 0.042, "relaxed_positions_of_atoms_that_moved_over_0.15_angstrom": {"Al5": [4.8, 9.75, 9.26], "Al6": [6.2, 10.49, 1.92], "Al15": [4.14, 3.47, 0.33], "O22": [5.03, 8.29, 7.96], "O36": [5.9, 10.12, 0.13], "O43": [2.84, 0.79, 0.32], "O64": [6.13, 9.72, 6.04], "O69": [5.79, 2.9, 10.67], "O75": [0.26, 0.91, 0.72], "O77": [4.9, 10.75, 7.83], "O78": [7.04, 1.1, 2.11], "O80": [4.76, 4.7, 1.48], "O85": [3.43, 4.15, 9.35], "O86": [1.91, 10.03, 1.72], "Zr107": [1.33, 10.42, 10.05], "Cl111": [3.85, 1.4, -0.78]}}, {"charge": "0", "unpaired_electrons": 1, "carriers": "on or beside the defect", "formation_energy_in_hse06_ev": 3.83, "formation_energy_in_r2scan_ev": 3.07, "bonds_of_the_added_Cl": "O at 2.10, Al at 2.18, Al at 2.65 Å", "atoms_with_most_spin": [{"atom": "O56", "spin": 0.49, "from_the_added_atom_angstrom": 2.1, "bonds": "Zr at 2.09, Cl at 2.10, Zr at 2.10, Zr at 2.14 Å"}, {"atom": "Cl111", "spin": 0.38}], "other_minima": [{"uncorrected_energy_over_this_in_hse06_ev": -0.42, "unpaired_electrons": 1, "carriers": "some trapped elsewhere in the film"}, {"uncorrected_energy_over_this_in_hse06_ev": 0.23, "unpaired_electrons": 1, "carriers": "some trapped elsewhere in the film"}], "unpaired_electrons_tried_in_either_method": [1], "starts": {"HSE06": 3, "r²SCAN": 25}, "largest_force_ev_per_angstrom": 0.024, "relaxed_positions_of_atoms_that_moved_over_0.15_angstrom": {"Al6": [6.33, 10.49, 1.96], "Al11": [7.75, 9.8, 10.24], "Al15": [3.9, 2.58, -0.08], "Al20": [1.05, 9.14, 2.54], "O21": [3.5, 10.61, 5.58], "O24": [4.08, 8.11, 2.03], "O27": [1.98, 5.54, 0.87], "O30": [1.74, 9.26, 4.14], "O33": [-0.03, 4.42, 2.49], "O36": [6.06, 10.23, 0.14], "O43": [3.4, 0.97, -0.61], "O56": [3.22, 11.26, 3.43], "O59": [1.48, 7.6, 1.93], "O63": [10.29, 6.97, 3.37], "O71": [8.36, 8.13, -0.06], "O72": [1.13, 8.56, 9.81], "O76": [10.11, 9.51, 2.22], "O77": [4.99, 10.74, 7.98], "O86": [1.91, 10.28, 1.52], "O87": [2.53, 2.61, 3.89], "Zr92": [1.8, 1.39, 2.21], "Zr99": [3.87, 9.29, 3.65], "Zr106": [4.06, 1.58, 4.9], "Cl111": [4.38, 0.52, 1.7]}}, {"charge": "−1", "unpaired_electrons": 0, "lowest_of_the_charges_tried_at_fermi_levels": "above 1.56 eV", "formation_energy_in_hse06_ev": 4.6, "formation_energy_in_r2scan_ev": 3.57, "correction_included_in_hse06_ev": -0.14, "bonds_of_the_added_Cl": "Al at 2.26, Zr at 2.57, Zr at 2.60, Zr at 2.81 Å", "other_minima": [{"uncorrected_energy_over_this_in_hse06_ev": 0.32, "unpaired_electrons": 0}], "unpaired_electrons_tried_in_either_method": [0], "starts": {"HSE06": 2, "r²SCAN": 12}, "largest_force_ev_per_angstrom": 0.017, "relaxed_positions_of_atoms_that_moved_over_0.15_angstrom": {"Al3": [1.34, 9.92, 5.56], "Al6": [6.33, 10.51, 1.99], "Al20": [1.07, 9.2, 2.71], "O21": [4.01, 10.68, 5.32], "O24": [4.16, 8.18, 1.98], "O29": [8.68, 5.9, 5.57], "O30": [0.72, 8.71, 4.38], "O33": [0.03, 4.36, 2.45], "O35": [4.65, 3.76, 5.36], "O36": [5.98, 10.28, 0.22], "O43": [3.44, 0.93, -0.38], "O50": [5.99, 9.67, 3.53], "O56": [2.12, 10.42, 3.74], "O59": [1.59, 7.64, 2.1], "O61": [5.28, 2.82, 3.34], "O63": [10.14, 6.76, 3.29], "O66": [10.73, 9.18, 6.56], "O67": [0.65, 6.54, 6.19], "O86": [1.94, 10.17, 1.37], "O88": [2.45, 9.34, 6.93], "Zr92": [1.78, 1.2, 2.25], "Zr98": [3.59, 4.09, 2.97], "Zr99": [3.98, 9.34, 3.64], "Zr106": [4.19, 1.64, 4.89], "Cl111": [4.31, 0.57, 2.3]}}]}